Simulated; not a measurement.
{"formula": "Ga2O3", "space_group": "C2/m", "property": "the gap and the moments in a hybrid functional", "method": {"name": "a hybrid functional, starting from the crystal as relaxed in r²SCAN", "program": "dft", "settings": {"hybrid": "r2SCANh"}, "run_in": "r²SCANh", "as_run": ["The DFT code calculated the crystal as relaxed in r²SCAN, with no atom moved, in r²SCANh, which has 10% exact exchange at every range, with the rest of exchange and correlation from r²SCAN."], "in_general": "Bands and any moments are made self-consistent in the hybrid from the ground state's magnetic order, with atoms held and without spin–orbit coupling. The less a crystal screens, the more exact exchange it needs. In our tests against 125 nonmagnetic solids' measured gaps, HSE06 was mostly nearer where PBE0 gave under 5 eV, which averaged 0.5 too wide. PBE0 was nearer above. Beyond 6.5 eV both fell short. The DFT code gives the levels and the moments, and our own scripts find the band edges among them."}, "notes": ["The DFT code calculated the crystal as relaxed in r²SCAN, with no atom moved, in r²SCANh, which has 10% exact exchange at every range, with the rest of exchange and correlation from r²SCAN."], "values": {"band_gap_by_r²SCANh_in_eV": 3.94}, "structure": {"cell": {"a": 12.257, "b": 3.039, "c": 5.808, "beta": 103.8}, "sites": [["Ga", "4i", 0.0905, 0, 0.2948], ["Ga", "4i", 0.3413, 0, 0.1855], ["O", "4i", 0.1642, 0, 0.6091], ["O", "4i", 0.1733, 0, 0.0635], ["O", "4i", 0.4963, 0, 0.7562]], "relaxed_in": "r²SCAN", "starting_structure": "a measured one from the Crystallography Open Database"}, "notes_on_the_results": {"notes": ["Band gap (r²SCANh): 3.94 eV, indirect, from a point near k = (1, 0.1, −0.5) to Γ. The least direct gap is 3.97 eV, at Γ. r²SCAN's own gap is 3.02 eV, and its least direct gap is 3.05 eV. Here k is in the reciprocal axes of the conventional cell."]}, "run_times": {"this_calculation": ["r²SCANh single point with band energies (10 atoms, 72 k-points, bands at 5 k-points): 39 s on 16 vCPUs (Intel Xeon)."]}}